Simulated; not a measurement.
{"series": "The resistivity of foreign atoms on the Zr site of ZrSi2", "what_changes": "the foreign element", "about": "These values are gathered from the members' own records, and the series may have further members that aren't given here. A pair of members is compared in the methods that have both. The methods disagree on it if two put it in opposite orders, each by more than any stated margin, and it's otherwise too close to tell if one is within that margin. Signs are counted likewise. A percentage is null where the mean size is within the margin. Agreement between methods doesn't show that they're right.", "quantities": [{"quantity": "the added resistivity in the dilute limit, in µΩ·cm per at.%, as a mean over directions", "methods_and_checks": ["The cold residual resistivity of a lone relaxed defect, by plane-wave PAW DFT, with no spin–orbit coupling. This method passed its lab check on elemental metals. The main method differed from the measured residual resistivities of 67 solutes and vacancies, in 12 elemental metals, by 30% on average, where our limit for passing is 35%. The 6 vacancies were off by a factor of 1.6 on average (5 too high), and the 12 solutes in cobalt by a factor of 1.6 on average (11 too low). The worst was a magnetic solute, too low by a factor of 4.9 in r²SCAN, but within a quarter in three other functionals. The main method differed from 6 less certain values, among them Ru's only two, by a factor of 2.3 on average. We found no measurement for Rh, Ir or a compound."], "members": [{"member": "H bound to a vacancy on the Zr site", "r²SCAN": 36.7, "PBEsol": 35.6, "RPBE": 33.7, "LAK": 37.0}, {"member": "B near the Zr site, with its atom gone and one or more others displaced", "note": "A host atom has moved 1.84 Å from its site, so the method is less reliable for it.", "r²SCAN": 37.0, "PBEsol": 36.4, "RPBE": 34.9, "LAK": 37.1}, {"member": "C bound to a vacancy on the Zr site", "r²SCAN": 81.1, "PBEsol": 76.3, "RPBE": 78.9, "LAK": 83.9}, {"member": "N bound to a vacancy on the Zr site", "r²SCAN": 80.2, "PBEsol": 76.2, "RPBE": 76.5, "LAK": 81.8}, {"member": "O bound to a vacancy on the Zr site", "note": "Another form lies within 0.04 eV, and may be the real one.", "r²SCAN": 76.1, "PBEsol": 72.9, "RPBE": 71.9, "LAK": 77.7}, {"member": "F begun on the Zr site, with a host atom displaced", "note": "The small cell's value is 15% higher, so the large one's may not have converged. A host atom has moved 1.06 Å from its site, so the name says only how the defect began, and the method is less reliable for it.", "r²SCAN": 53.6, "PBEsol": 51.4, "RPBE": 50.0, "LAK": 54.4}, {"member": "Al", "r²SCAN": 40.1, "PBEsol": 43.5, "RPBE": 45.4, "LAK": 42.0}, {"member": "P bound to a vacancy on the Zr site", "note": "In r²SCAN it's only metastable, since the same atoms are 0.11 eV lower as a pair: P on one of Si's sites, near Si on the Zr site. Another form lies within 0.04 eV, and may be the real one.", "r²SCAN": 31.7, "PBEsol": 29.6, "RPBE": 31.6, "LAK": 34.1}, {"member": "Cl bound to a vacancy on the Zr site", "note": "The small cell's value is 17% higher, so the large one's may not have converged. In r²SCAN it's only metastable, since the same atoms are 0.31 eV lower as a pair: Cl on one of Si's sites, near Si on the Zr site. Another form lies within 0.04 eV, and may be the real one.", "r²SCAN": 91.3, "PBEsol": 85.9, "RPBE": 86.5, "LAK": 93.5}, {"member": "Ti", "r²SCAN": 1.22, "PBEsol": 1.1, "RPBE": 1.13, "LAK": 1.26}, {"member": "Co bound to a vacancy on the Zr site", "r²SCAN": 81.9, "PBEsol": 77.8, "RPBE": 75.8, "LAK": 82.9}, {"member": "Ni bound to a vacancy on the Zr site", "r²SCAN": 59.5, "PBEsol": 57.3, "RPBE": 54.6, "LAK": 59.8}, {"member": "Cu bound to a vacancy on the Zr site", "r²SCAN": 40.4, "PBEsol": 39.8, "RPBE": 37.0, "LAK": 40.1}, {"member": "Ge", "r²SCAN": 20.4, "PBEsol": 20.9, "RPBE": 20.2, "LAK": 19.8}, {"member": "W", "r²SCAN": 51.4, "PBEsol": 44.0, "RPBE": 39.7, "LAK": 55.0}, {"member": "Pt bound to a vacancy on the Zr site", "r²SCAN": 75.0, "PBEsol": 72.1, "RPBE": 69.2, "LAK": 75.5}], "agreement": {"margin": 0.1, "all methods": {"on_each_member's_sign": {"agree": 16, "disagree": 0}, "on_each_pair's_order": {"agree": 113, "disagree": 5, "too_close_to_tell": 2}}, "PBEsol against r²SCAN": {"on_each_member's_sign": {"agree": 16, "disagree": 0}, "on_each_pair's_order": {"agree": 118, "disagree": 1, "too_close_to_tell": 1}, "mean_difference": -2.3, "mean_absolute_difference_as_percent_of_the_mean_size": 5.2, "mean_absolute_difference_in_changes_between_members_as_percent_of_their_mean_size": 10.0}, "RPBE against r²SCAN": {"on_each_member's_sign": {"agree": 16, "disagree": 0}, "on_each_pair's_order": {"agree": 116, "disagree": 4}, "mean_difference": -3.16, "mean_absolute_difference_as_percent_of_the_mean_size": 7.1, "mean_absolute_difference_in_changes_between_members_as_percent_of_their_mean_size": 13.1}, "LAK against r²SCAN": {"on_each_member's_sign": {"agree": 16, "disagree": 0}, "on_each_pair's_order": {"agree": 116, "disagree": 3, "too_close_to_tell": 1}, "mean_difference": 1.14, "mean_absolute_difference_as_percent_of_the_mean_size": 2.3, "mean_absolute_difference_in_changes_between_members_as_percent_of_their_mean_size": 4.7}}}]}